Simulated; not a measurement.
{"formula": "Sc4PdPt2Au", "space_group": "R-3m", "property": "orbital make-up of the electronic states", "method": {"name": "r²SCAN, with Löwdin's projections of the states", "program": "our DFT code", "known_error": "In our tests on 61 crystals, our DFT code and VASP agreed within 0.05 eV on a centre and 1 point on a share nine times in ten, but another choice of orbitals often changes a share by 10 to 60% of itself, and typically moves a centre by 0.1 eV, or by 0.3 for an early metal's d and 0.7 for a metal's p."}, "notes": ["Our DFT code projects the states on free atoms' orbitals, made orthogonal by Löwdin's method, and our own script averages over energy, so counts and shares are approximate.", "A shell's centre is the mean energy of the middle 80% of its filled states, over all its element's atoms, and its marks are the means around their 10% and 90% points. Its count includes its share of the bonds, so a formally empty shell has one too.", "Energies are from the Fermi level, and states are counted down to −12 eV, or −17 for Sc 3d. A shell may have gaps between its marks, so its centre is a mean and needn't be a level. Weight in a distant band can pull a mark far out, and the centre too.", "Densities of states are of both spins, and are converged to about 5%, except beside narrow peaks and in dips. Those at the Fermi level are averaged over about 0.1 eV, so beside a steep edge they take in its tail.", "The rest of the states lies in shells that aren't named, such as most elements' outer s, or in no orbital, as between the atoms. Most metals' empty p shells aren't projected on, so their neighbours' counts and shares take in part of that weight.", "The d shell of Sc is wide enough to take in part of the neighbours' states, so its weight in the filled states and at the Fermi level can be too high.", "These states are calculated without spin–orbit coupling, which would split Au 5d and Pt 5d."], "structure": {"cell": {"a": 4.676, "c": 23.009}, "sites": [["Sc", "6c", 0, 0, 0.1235], ["Sc", "6c", 0, 0, 0.3741], ["Pd", "3a", 0, 0, 0], ["Pt", "6c", 0, 0, 0.2529], ["Au", "3b", 0, 0, 0.5]], "relaxed_in": "r²SCAN", "starting_structure": "a calculated one from the Alexandria database"}, "values": {"filled_shells": {"Sc 3d": {"electrons_per_atom": 1.8, "centre_eV": -2.73, "lower_mark_eV": -5.4, "upper_mark_eV": -0.3}, "Pd 4d": {"electrons_per_atom": 9.3, "centre_eV": -3.61, "lower_mark_eV": -4.6, "upper_mark_eV": -2.3}, "Pt 5d": {"electrons_per_atom": 9.0, "centre_eV": -3.75, "lower_mark_eV": -4.9, "upper_mark_eV": -2.5}, "Au 5d": {"electrons_per_atom": 9.6, "centre_eV": -5.44, "lower_mark_eV": -5.9, "upper_mark_eV": -3.9}}, "states_at_the_fermi_level_per_eV_per_atom": 0.55, "mean_states_per_eV_per_atom_in_ranges_from_the_fermi_level": {"−1.5 to 0 eV": 0.44, "−0.3 to 0 eV": 0.56, "0 to 0.3 eV": 0.62, "0 to 1.5 eV": 1.1}, "shares_at_the_fermi_level_percent": {"Sc 3d": 51, "Pt 5d": 8, "Pd 4d": 5, "Au 5d": 2, "the rest": 34}, "states_at_the_fermi_level_per_eV_per_atom_of_its_element": {"Sc 3d": 0.56, "Pd 4d": 0.22, "Pt 5d": 0.18, "Au 5d": 0.089}}, "ground_state": {"method": "r²SCAN", "program": "our DFT code", "energy_above_hull_meV_per_atom": 8, "magnetic_order": "none"}, "notes_on_the_results": {"notes": ["Within 1.5 eV of the Fermi level the density of states, per eV and atom and averaged over about 0.1 eV, is highest (1.57) at +1.20 eV. Within 1.5 eV of the Fermi level it is lowest (0.23) at −1.40 eV."]}, "run_times": {"this_property": ["Our DFT code, r²SCAN single point with density of states (8 atoms, 9×9×9 k-mesh, 17×17×17 k-mesh for the density of states): 33 s on 16 vCPUs (AMD EPYC)."]}}